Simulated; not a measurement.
{"material": "KSbO₃/LaAl₀.₇₅Sc₀.₂₅O₃ on NdGaO₃(001)", "family": "junctions of perovskite oxides", "design": {"substrate": "NdGaO3", "face": "001", "first": "KSbO3", "second": "LaAl0.75Sc0.25O3"}, "junction": "KSbO₃/LaAl₀.₇₅Sc₀.₂₅O₃ on NdGaO₃(001)", "structure": "perovskite", "substrate": "NdGaO₃", "face": "(001)", "method": {"program": "dft", "version": "0.2.0 for most permittivities and relaxations of superlattices", "settings": "PAW at 520 eV. Each layer is relaxed in r²SCAN as a strained bulk crystal. Its band edges are those of a dielectric-dependent hybrid, which is PBE0 with its share of exact exchange set once to the inverse of the layer's electronic permittivity in r²SCAN. r²SCAN adds the shifts from a finer k-mesh and from spin–orbit coupling. The potentials at the atoms of an r²SCAN superlattice line up the two layers, whose middles are held while the interfaces relax, and the barriers are the mean of its two interfaces'."}, "check_against_measurements": {"summary": "The barrier for holes was compared with five measured junctions (Schafranek et al., 2011; Treske et al., 2015; Baniecki et al., 2017; Kim et al., 2019; Hoffmann et al., 2026), which are too few for a verdict. Two of the five are photoemission values that their authors think 0.3 and 0.4 eV too small, and two more junctions were left out since laboratories disagree. Its mean error was 0.58 eV in a value, more than the measured values' mean size of 0.34 eV, and 0.43 eV in a change between two junctions, which beats predicting no change (0.73 eV) only through one of the five. Two barriers calculated as 1.1 eV were measured as 0.16 and 0.30 eV, and one calculated as −0.54 eV as 0.15 eV. HSE06, which hadn't been chosen beforehand, did better on the same five, with 0.37 eV in a value and 0.16 eV in a change. The barrier for electrons did worse than predicting no change, with a mean error of 1.2 eV on six junctions, whose values were derived from valence offsets and gaps, or from tunnelling fits that their authors call underestimates (Kim et al., 2017 and 2019; Cho et al., 2021). Alloys and the gaps are unchecked.", "properties": {"barrier for holes": {"bar": "missed, with too few cases, an error in a change of 0.43 eV, against a bar of 0.35 and 0.73 for predicting no change, and an error in a value of 0.58 eV, against a bar of 0.17", "least_change_taken_as_resolved": "0.75 eV"}}, "failed": {"barrier for electrons": "an error in a change of 0.83 eV, against a bar of 0.13 and 0.27 for predicting no change"}}, "warnings": "An alloy is one small ordered cell, the interfaces are undoped, and the atoms don't vibrate. Whether a layer could be grown, or would relax its strain, separate or take another structure, is untested. Each bulk layer keeps a centre of inversion, so a ferroelectric is calculated unpolarised. The superlattice's free planes can polarise. In five junctions with a titanate, barring their moves in the plane changed the r²SCAN line-up by up to 0.05 eV. Relaxed in the DFT code's r²SCAN, eleven alloys' lattice constants lay from 0.1% below to 0.8% above the interpolated ones, so an alloy's strains can be out by that much. Two B cations in equal amounts are in rock-salt order, whose gap may be far from a random alloy's. The layers share an AO plane at one interface and a BO₂ plane at the other, and the barriers are the mean of the two. Those planes leave no charge even where the cations' valences differ, so any electron gas is left out.", "definitions": "The barrier for electrons is the second layer's conduction edge less the first's, and that for holes is the first's valence edge less the second's. Of the four methods, the last is the result, and the only one that the check against measurements speaks of. The substrate only sets the lattice in the plane. Strain is positive under tension, against a lattice that in an alloy is interpolated linearly between calculated ones.", "barriers_from_the_first_layer_into_the_second_eV": {"r²SCAN": {"electrons": 4.338, "holes": -0.408}, "HSE06": {"electrons": 4.627, "holes": -0.547}, "dielectric-dependent hybrid": {"electrons": 4.637, "holes": -0.597}, "that hybrid with spin–orbit coupling": {"electrons": 4.635, "holes": -0.602}}, "calculated_alignment": "staggered (type II)", "layers": [{"material": "KSbO₃", "is_an_ordered_model_of_an_alloy": false, "strains_along_the_cell_vectors_in_the_plane_percent": [-2.43, -2.43], "principal_strains_in_the_plane_percent": [-2.43, -2.43], "strain_along_the_growth_percent": 1.12, "mean_bonds_A": {"Sb–O": 1.962}, "mean_B_O_B_angles_degrees": {"in the plane": 170.3, "across the plane": 179.9}, "electronic_permittivity_r2scan": 4.3, "share_of_exact_exchange": 0.233, "orbitals_of_the_edges_r2scan": {"valence": {"O 2p": 0.999}, "conduction": {"O 2s": 0.169, "O 2p": 0.4, "Sb 5s": 0.421, "K 4s": 0.009}}, "gap_eV": {"r²SCAN": 0.589, "HSE06": 1.395, "dielectric-dependent hybrid": 1.944, "that hybrid with spin–orbit coupling": 1.944}, "structure_before_relaxing_A": {"symbols": ["O", "O", "O", "O", "O", "O", "O", "O", "O", "O", "O", "O", "Sb", "Sb", "Sb", "Sb", "K", "K", "K", "K"], "cell": [[5.47, 0.0, 0.0], [0.0, 5.47, 0.0], [0.0, 0.0, 8.046701]], "positions": [[1.23075, 1.50425, -0.201144], [3.96575, 1.23075, 0.201144], [1.50425, 4.23925, -0.201144], [4.23925, 3.96575, 0.201144], [0.273532, 0.0, 2.011675], [2.461468, 2.735, 2.011675], [1.50425, 1.23075, 4.224495], [4.23925, 1.50425, 3.822206], [1.23075, 3.96575, 4.224495], [3.96575, 4.23925, 3.822206], [-0.273532, 0.0, 6.035026], [3.008532, 2.735, 6.035026], [0.0, 0.0, 0.0], [2.735, 2.735, 0.0], [0.0, 0.0, 4.023351], [2.735, 2.735, 4.023351], [2.735, 0.0, 2.011675], [0.0, 2.735, 2.011675], [2.735, 0.0, 6.035026], [0.0, 2.735, 6.035026]]}, "structure_after_relaxing_A": {"symbols": ["O", "O", "O", "O", "O", "O", "O", "O", "O", "O", "O", "O", "Sb", "Sb", "Sb", "Sb", "K", "K", "K", "K"], "cell": [[5.47, 0.0, 0.0], [0.0, 5.47, 0.0], [0.0, -0.000518, 8.01791]], "positions": [[1.251011, 1.48353, 8.017014], [3.986011, 1.250952, 0.000896], [1.483989, 4.21853, 8.017014], [4.218989, 3.985952, 0.000896], [0.001069, -0.00013, 2.004478], [2.733931, 2.73487, 2.004478], [1.483989, 1.250692, 4.009851], [4.218989, 1.483789, 4.008059], [1.251011, 3.985692, 4.009851], [3.986011, 4.218789, 4.008059], [5.468931, -0.000389, 6.013433], [2.736069, 2.734611, 6.013433], [0.0, 0.0, 0.0], [2.735, 2.735, 0.0], [0.0, -0.000259, 4.008955], [2.735, 2.734741, 4.008955], [2.735326, -0.00013, 2.004478], [-0.000326, 2.73487, 2.004478], [2.734674, -0.000389, 6.013433], [0.000326, 2.734611, 6.013433]]}}, {"material": "LaAl₀.₇₅Sc₀.₂₅O₃", "is_an_ordered_model_of_an_alloy": true, "strains_along_the_cell_vectors_in_the_plane_percent": [0.27, 0.27], "principal_strains_in_the_plane_percent": [0.27, 0.27], "strain_along_the_growth_percent": 0.06, "mean_bonds_A": {"Al–O": 1.921, "Sc–O": 2.056}, "mean_B_O_B_angles_degrees": {"in the plane": 162.7, "across the plane": 165.1}, "electronic_permittivity_r2scan": 4.49, "share_of_exact_exchange": 0.223, "orbitals_of_the_edges_r2scan": {"valence": {"O 2p": 0.931, "La 5p": 0.009, "La 5d": 0.046, "La 4f": 0.009}, "conduction": {"O 2s": 0.048, "O 2p": 0.044, "Sc 3d": 0.006, "La 5d": 0.782, "La 4f": 0.119}}, "gap_eV": {"r²SCAN": 4.519, "HSE06": 5.476, "dielectric-dependent hybrid": 5.984, "that hybrid with spin–orbit coupling": 5.977}, "structure_before_relaxing_A": {"symbols": ["O", "O", "O", "O", "O", "O", "O", "O", "O", "O", "O", "O", "Al", "Al", "Al", "Sc", "La", "La", "La", "La"], "cell": [[5.47, 0.0, 0.0], [0.0, 5.47, 0.0], [0.0, 0.0, 7.702299]], "positions": [[1.23075, 1.50425, -0.192546], [3.96575, 1.23075, 0.192546], [1.50425, 4.23925, -0.192546], [4.23925, 3.96575, 0.192546], [0.273516, 0.0, 1.925575], [2.461484, 2.735, 1.925575], [1.23075, 1.50425, 4.043695], [3.96575, 1.23075, 3.658604], [1.50425, 4.23925, 4.043695], [4.23925, 3.96575, 3.658604], [-0.273516, 0.0, 5.776724], [3.008516, 2.735, 5.776724], [0.0, 0.0, 0.0], [2.735, 2.735, 0.0], [0.0, 0.0, 3.85115], [2.735, 2.735, 3.85115], [2.735, 0.0, 1.925575], [0.0, 2.735, 1.925575], [2.735, 0.0, 5.776724], [0.0, 2.735, 5.776724]]}, "structure_after_relaxing_A": {"symbols": ["O", "O", "O", "O", "O", "O", "O", "O", "O", "O", "O", "O", "Al", "Al", "Al", "Sc", "La", "La", "La", "La"], "cell": [[5.47, 0.0, 0.0], [0.0, 5.47, 0.0], [-0.00372, 0.055046, 7.7197]], "positions": [[1.436726, 1.338339, 7.49743], [4.188642, 1.444112, 0.098116], [1.277639, 4.080934, 7.621584], [4.029554, 4.186706, 0.22227], [0.235339, 0.117126, 1.901301], [2.506707, 2.657793, 1.828388], [1.055729, 1.579666, 4.070471], [3.915035, 1.081846, 3.750436], [1.551245, 4.4432, 3.969264], [4.410551, 3.945379, 3.649229], [5.230941, -0.062081, 5.818399], [2.959574, 2.867253, 5.891312], [-0.0, -0.0, -0.0], [2.735, 2.735, -0.0], [-0.00186, 0.027523, 3.85985], [2.73314, 2.762523, 3.85985], [2.729309, 0.004679, 1.885294], [0.008838, 2.711464, 1.870374], [2.736971, 0.050367, 5.834406], [-0.012558, 2.813581, 5.849326]]}}], "superlattice": {"thicknesses_A": {"KSbO₃": 22.0, "LaAl₀.₇₅Sc₀.₂₅O₃": 25.1}, "atoms_held": [1, 3, 6, 8, 11, 14, 17, 20, 23, 26, 29, 31, 34, 36, 39, 42, 45, 48, 51, 53, 56, 59, 63, 66, 70, 73, 76, 79, 82, 85, 89, 92, 95, 98, 102, 105, 108, 111, 115, 118], "structure_before_relaxing_A": {"symbols": ["O", "O", "O", "O", "O", "O", "O", "O", "O", "O", "O", "O", "O", "O", "O", "O", "O", "O", "O", "O", "O", "O", "O", "O", "O", "O", "O", "O", "O", "O", "O", "O", "O", "Sb", "Sb", "Sb", "Sb", "Sb", "Sb", "Sb", "Sb", "Sb", "Sb", "Sb", "K", "K", "K", "K", "K", "K", "K", "K", "K", "K", "K", "O", "O", "O", "O", "O", "O", "O", "O", "O", "O", "O", "O", "O", "O", "O", "O", "O", "O", "O", "O", "O", "O", "O", "O", "O", "O", "O", "O", "O", "O", "O", "O", "O", "O", "O", "O", "O", "O", "O", "Al", "Al", "Al", "Al", "Al", "Al", "Al", "Al", "Al", "Al", "Sc", "Sc", "Sc", "La", "La", "La", "La", "La", "La", "La", "La", "La", "La", "La", "La", "La"], "cell": [[5.47, 0.0, 0.0], [0.0, 5.47, 0.0], [-0.01209, 0.177475, 47.138278]], "positions": [[1.238921, 1.661523, 47.137381], [1.251011, 1.48353, 8.017014], [1.251011, 1.483012, 16.034924], [3.986011, 1.250434, 8.018806], [3.986011, 1.249916, 16.036716], [1.471899, 4.396523, 47.137381], [1.483989, 4.21853, 8.017014], [1.483989, 4.218012, 16.034924], [4.218989, 3.985434, 8.018806], [4.218989, 3.984916, 16.036716], [0.001069, 5.46987, 2.004478], [0.001069, 5.469352, 10.022388], [0.001069, 5.468834, 18.040298], [2.733931, 2.73487, 2.004478], [2.733931, 2.734352, 10.022388], [2.733931, 2.733834, 18.040298], [1.483989, 1.250692, 4.009851], [1.483989, 1.250174, 12.027761], [1.483989, 1.249656, 20.045671], [4.218989, 1.483789, 4.008059], [4.218989, 1.483271, 12.025969], [4.218989, 1.482753, 20.043879], [1.251011, 3.985692, 4.009851], [1.251011, 3.985174, 12.027761], [1.251011, 3.984656, 20.045671], [3.986011, 4.218789, 4.008059], [3.986011, 4.218271, 12.025969], [3.986011, 4.217753, 20.043879], [-0.001069, 5.469611, 6.013433], [-0.001069, 5.469093, 14.031343], [2.736069, 2.734611, 6.013433], [2.736069, 2.734093, 14.031343], [2.736069, 2.733575, 22.049253], [0.0, 0.0, -0.0], [0.0, 5.469482, 8.01791], [0.0, 5.468964, 16.03582], [2.735, 2.734482, 8.01791], [2.735, 2.733964, 16.03582], [0.0, 5.469741, 4.008955], [0.0, 5.469223, 12.026865], [0.0, 5.468705, 20.044775], [2.735, 2.734741, 4.008955], [2.735, 2.734223, 12.026865], [2.735, 2.733705, 20.044775], [2.735326, 5.46987, 2.004478], [2.735326, 5.469352, 10.022388], [2.735326, 5.468834, 18.040298], [-0.000326, 2.73487, 2.004478], [-0.000326, 2.734352, 10.022388], [-0.000326, 2.733834, 18.040298], [2.734674, 5.469611, 6.013433], [2.734674, 5.469093, 14.031343], [0.000326, 2.734611, 6.013433], [0.000326, 2.734093, 14.031343], [0.000326, 2.733575, 22.049253], [1.439516, 1.29563, 23.756908], [1.435796, 1.350676, 31.476608], [1.432076, 1.405722, 39.196308], [4.187712, 1.456449, 24.077294], [4.183992, 1.511495, 31.796994], [4.180272, 1.566541, 39.516694], [4.188642, 1.444112, 0.098116], [1.280429, 4.038225, 23.881062], [1.276709, 4.093271, 31.600762], [1.272989, 4.148317, 39.320462], [4.028624, 4.199043, 24.201448], [4.024904, 4.254089, 31.921148], [4.021184, 4.309135, 39.640848], [4.029554, 4.186706, 0.22227], [0.234409, 0.129463, 25.880479], [0.230689, 0.184509, 33.600178], [0.226969, 0.239555, 41.319879], [2.505777, 2.67013, 25.807566], [2.502057, 2.725176, 33.527266], [2.498337, 2.780222, 41.246966], [1.054799, 1.592003, 28.049649], [1.051079, 1.647049, 35.769348], [1.047359, 1.702095, 43.489048], [3.914105, 1.094183, 27.729614], [3.910385, 1.149229, 35.449314], [3.906665, 1.204275, 43.169014], [1.550315, 4.455537, 27.948442], [1.546595, 4.510583, 35.668142], [1.542875, 4.565629, 43.387842], [4.409621, 3.957716, 27.628407], [4.405901, 4.012762, 35.348106], [4.402181, 4.067808, 43.067806], [5.233731, 5.36521, 22.077877], [5.230011, 5.420256, 29.797577], [5.226291, 5.475302, 37.517276], [5.222571, 5.530348, 45.236977], [2.958644, 2.87959, 29.87049], [2.954924, 2.934636, 37.59019], [2.951204, 2.989682, 45.30989], [-0.00093, 5.482337, 23.979178], [-0.00465, 5.537383, 31.698878], [-0.00837, 5.592429, 39.418578], [2.73407, 2.747337, 23.979178], [2.73035, 2.802383, 31.698878], [2.72663, 2.857429, 39.418578], [2.735, 2.735, 0.0], [-0.00279, 5.50986, 27.839028], [-0.00651, 5.564906, 35.558728], [-0.01023, 5.619952, 43.278428], [2.73221, 2.77486, 27.839028], [2.72849, 2.829906, 35.558728], [2.72477, 2.884952, 43.278428], [2.728379, 5.487016, 25.864472], [2.724659, 5.542062, 33.584172], [2.720939, 5.597108, 41.303872], [0.007908, 2.723801, 25.849552], [0.004188, 2.778847, 33.569252], [0.000468, 2.833893, 41.288952], [2.739761, 5.477658, 22.093884], [2.736041, 5.532704, 29.813584], [2.732321, 5.58775, 37.533283], [2.728601, 0.172796, 45.252984], [5.456512, 2.825918, 29.828504], [5.452792, 2.880964, 37.548204], [5.449072, 2.93601, 45.267904]]}, "structure_after_relaxing_A": {"symbols": ["O", "O", "O", "O", "O", "O", "O", "O", "O", "O", "O", "O", "O", "O", "O", "O", "O", "O", "O", "O", "O", "O", "O", "O", "O", "O", "O", "O", "O", "O", "O", "O", "O", "Sb", "Sb", "Sb", "Sb", "Sb", "Sb", "Sb", "Sb", "Sb", "Sb", "Sb", "K", "K", "K", "K", "K", "K", "K", "K", "K", "K", "K", "O", "O", "O", "O", "O", "O", "O", "O", "O", "O", "O", "O", "O", "O", "O", "O", "O", "O", "O", "O", "O", "O", "O", "O", "O", "O", "O", "O", "O", "O", "O", "O", "O", "O", "O", "O", "O", "O", "O", "Al", "Al", "Al", "Al", "Al", "Al", "Al", "Al", "Al", "Al", "Sc", "Sc", "Sc", "La", "La", "La", "La", "La", "La", "La", "La", "La", "La", "La", "La", "La"], "cell": [[5.47, 0.0, 0.0], [0.0, 5.47, 0.0], [-0.01209, 0.177475, 47.138278]], "positions": [[1.412153, 1.502631, 46.979694], [1.251011, 1.48353, 8.017014], [1.266287, 1.47087, 16.032174], [3.986011, 1.250434, 8.018806], [4.003644, 1.273822, 16.03967], [1.320398, 4.210255, 47.012096], [1.483989, 4.21853, 8.017014], [1.464195, 4.204595, 16.032985], [4.218989, 3.985434, 8.018806], [4.198316, 4.009099, 16.048128], [0.037726, 5.477876, 2.051244], [0.001069, 5.469352, 10.022388], [0.016473, 5.483458, 18.043067], [2.706317, 2.717842, 2.005491], [2.733931, 2.734352, 10.022388], [2.714435, 2.73257, 18.040452], [1.479388, 1.24431, 4.036955], [1.483989, 1.250174, 12.027761], [1.60943, 1.133587, 20.160143], [4.221477, 1.47346, 4.008034], [4.218989, 1.483271, 12.025969], [4.292224, 1.568583, 20.031715], [1.249008, 3.988016, 4.025669], [1.251011, 3.985174, 12.027761], [1.179594, 3.922617, 20.066173], [3.994135, 4.216541, 3.998027], [3.986011, 4.218271, 12.025969], [3.853637, 4.355413, 20.072681], [-0.007739, 5.464978, 6.036085], [-0.001069, 5.469093, 14.031343], [2.743248, 2.735671, 6.011535], [2.736069, 2.734093, 14.031343], [2.783288, 2.77852, 22.003972], [-0.006733, -0.01024, 0.111977], [0.0, 5.469482, 8.01791], [-0.00053, 5.47446, 16.027066], [2.735, 2.734482, 8.01791], [2.732457, 2.738365, 16.026299], [0.002516, 5.466941, 4.054309], [-0.0, 5.469223, 12.026865], [-0.005443, 5.476477, 20.045486], [2.732947, 2.730273, 3.974248], [2.735, 2.734223, 12.026865], [2.737781, 2.744436, 20.041627], [2.739161, 5.46888, 1.998321], [2.735326, 5.469352, 10.022388], [2.730011, 5.481049, 18.010097], [-0.004542, 2.735511, 1.997559], [-0.000326, 2.734352, 10.022388], [-0.003072, 2.746796, 18.010558], [2.736847, 5.465685, 6.010868], [2.734674, 5.469093, 14.031343], [5.6e-05, 2.731285, 6.010642], [0.000326, 2.734093, 14.031343], [0.006805, 2.735798, 22.165624], [1.439887, 1.306852, 23.911072], [1.435796, 1.350676, 31.476608], [1.441906, 1.398418, 39.222456], [4.086878, 1.346646, 24.040202], [4.183992, 1.511495, 31.796994], [4.195214, 1.583769, 39.508586], [4.144599, 1.427005, -0.068476], [1.401998, 4.145955, 23.961621], [1.276709, 4.093271, 31.600762], [1.263604, 4.141868, 39.334459], [4.071305, 4.16021, 24.095297], [4.024904, 4.254089, 31.921148], [4.006777, 4.326643, 39.626152], [4.029626, 4.13882, -0.029], [0.146729, 0.106908, 25.896273], [0.230689, 0.184509, 33.600178], [0.18245, 0.218599, 41.307782], [2.58814, 2.711362, 25.812336], [2.502057, 2.725176, 33.527266], [2.536267, 2.789148, 41.247312], [1.042797, 1.595819, 28.001833], [1.051079, 1.647049, 35.769348], [1.021428, 1.727462, 43.399073], [3.892077, 1.067627, 27.778107], [3.910385, 1.149229, 35.449314], [3.90014, 1.189098, 43.201545], [1.559852, 4.460077, 27.944767], [1.546595, 4.510583, 35.668142], [1.568667, 4.593847, 43.332591], [4.437205, 3.921921, 27.652887], [4.405901, 4.012762, 35.348106], [4.424873, 4.059666, 43.139671], [5.394504, 5.45994, 22.000266], [5.246609, 5.421088, 29.801838], [5.226291, 5.475302, 37.517276], [5.35389, 5.579905, 45.212005], [2.949592, 2.879991, 29.873294], [2.954924, 2.934636, 37.59019], [2.821989, 2.925588, 45.322487], [0.027874, 5.483777, 24.012791], [-0.00465, 5.537383, 31.698878], [-0.016193, 5.595085, 39.408691], [2.722593, 2.733668, 23.967627], [2.73035, 2.802383, 31.698878], [2.734571, 2.864237, 39.416658], [2.748312, 2.733743, 0.143084], [-0.011015, 5.500018, 27.842568], [-0.00651, 5.564906, 35.558728], [0.00549, 5.627502, 43.215538], [2.73906, 2.76839, 27.837605], [2.72849, 2.829906, 35.558728], [2.719096, 2.885643, 43.290278], [2.732263, 5.470018, 25.888208], [2.724659, 5.542062, 33.584172], [2.717238, 5.613479, 41.289089], [0.011185, 2.718191, 25.794088], [0.004188, 2.778847, 33.569252], [0.007584, 2.851911, 41.280598], [2.755573, 5.46531, 22.319233], [2.736557, 5.526714, 29.815505], [2.732321, 5.58775, 37.533283], [2.726222, 0.169203, 45.242178], [5.458246, 2.820433, 29.805589], [5.452792, 2.880964, 37.548204], [5.435577, 2.915817, 45.244462]]}}, "run_times": ["r²SCAN relaxation of a strained layer in the DFT code, 4 runs (20 atoms): 29 to 85 s each on 16 vCPUs (AMD EPYC, Intel Xeon).", "r²SCAN bands and permittivity of a strained layer in the DFT code, 2 runs (20 atoms): 119 to 180 s each on 16 vCPUs (Intel Xeon).", "r²SCAN, HSE06, dielectric-dependent hybrid and spin–orbit levels of a strained layer in the DFT code, 2 runs (20 atoms): 132 to 163 s each on 16 vCPUs (AMD EPYC, Intel Xeon).", "r²SCAN relaxation of the superlattice (120 atoms): 259 s on 16 vCPUs (Intel Xeon)."]}